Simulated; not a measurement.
{"formula": "Ba3Mo2O6N2", "space_group": "R-3m", "property": "Bader charges", "method": {"name": "r²SCAN, with Bader's analysis of the density", "program": "our DFT code", "known_error": "In our tests on over 100 crystals, our DFT code's and VASP's mean charges of an element differed by 0.01 e in the median, and by about 0.3 e at most, in perchlorates, where our DFT code's match a calculation with all the electrons."}, "notes": ["A Bader charge is not an oxidation state: in a salt it's usually smaller, and in an alloy it also counts how the atoms share the space.", "Our own script averages the atoms' charges, and gives any maximum of the density on a bond between two like atoms of a non-metal or metalloid to those atoms.", "The remaining notes are on the crystal's structure and ground state.", "In a wide-gap oxide of Ti, V, Nb, Ta, Mo or W, the gap in r²SCAN is typically 0 to 15% below the measured edge of absorption, by our tests."], "caution": "The crystal's structure or ground state is in some doubt; see the notes after the results.", "structure": {"cell": {"a": 5.99, "c": 21.422}, "sites": [["Ba", "3a", 0, 0, 0], ["Ba", "6c", 0, 0, 0.2016], ["Mo", "6c", 0, 0, 0.4068], ["O", "18h", 0.167, 0.833, 0.1017], ["N", "6c", 0, 0, 0.3263]], "relaxed_in": "r²SCAN", "starting_structure": "a calculated one from the Materials Project"}, "values": {"mean_charges_e": {"Ba": 1.62, "Mo": 2.44, "O": -1.2, "N": -1.26}, "mean_basin_volumes_Å3": {"Ba": 23.6, "Mo": 11.3, "O": 15.0, "N": 19.1}}, "ground_state": {"method": "r²SCAN", "program": "our DFT code", "energy_above_hull_meV_per_atom": 9, "magnetic_order": "none"}, "notes_on_the_results": {"notes": ["The remaining notes are on the crystal's structure and ground state.", "The crystal lies 9 meV per atom above another structure of this formula, one from our own calculations in space group C2."]}, "run_times": {"this_property": ["Our DFT code, r²SCAN single point with Bader charges (13 atoms, 196 k-points): 33 s on 4 vCPUs (Intel Xeon)."]}}